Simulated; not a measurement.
{"formula": "Ca3Mg7Cu2", "space_group": "R-3m", "property": "optical response and colour of a metal", "method": {"name": "r²SCAN", "program": "dft", "known_error": "In our tests on 21 metals, its reflectance near 633 nm missed the measured one by 4 percentage points in the median, but by 19 to 28 in copper, TiN and AuAl₂, and in an earlier test by 38 in VN."}, "notes": ["The spectrum is that of independent particles, without local fields or spin–orbit coupling. The free electrons' damping isn't calculated, but taken as 0.1 eV. The transitions between bands are smeared by 0.1 eV, and their lifetimes, which would smooth peaks and dips, are left out.", "A reflectance is a flat surface's at normal incidence, and the colour is that of its mirror reflection in daylight. They and ε are means over polarisations. The film is free-standing and has that mean ε, and the sunlight is AM1.5G. The sphere is far smaller than the wavelength, and a value for a range is a mean over photon energy.", "The lowest plasmon is taken as the first energy at which ε₁ rises through zero with an ε₂ under 2, or under 5 if that zero is sharp. The strongest peak of energy loss can lie far higher. Over 8 eV ε₁ often grazes zero, so the plasmon can be many eV wide, and another zero could have counted. Its energy hasn't been tested against measurement."], "values": {"unscreened_plasma_energy_of_free_electrons_eV": 4.86, "least_unscreened_plasma_energy_over_polarisations_eV": 4.4, "polarisation_of_plasmon_and_onset": "along c", "lowest_plasmon_eV": 10.14, "interband_onset_eV": null, "reflectance_percent": {"450 nm": 67, "550 nm": 76, "633 nm": 82, "650 nm": 83}, "permittivity_at_633_nm": {"ε1": -14, "ε2": 6.1}, "interband_ε2": {"0.5 eV": 92, "0.75 eV": 49, "1 eV": 35, "1.25 eV": 18, "1.5 eV": 9.5, "2 eV": 5.7, "3 eV": 4.3, "5 eV": 2.6}, "plasmonic_quality_−ε1/ε2_at_633_nm": 2.3, "colour_CIELAB": {"L*": 90, "a*": 1, "b*": 7, "C*": 7}, "sunlight_absorbed_by_an_opaque_piece_percent": 19, "daylight_through_a_10_nm_film_percent": 45, "width_of_hyperbolic_range_eV": 0.0, "absorption_of_a_small_sphere_in_water_um2_per_um3": {"400 to 700 nm": 30, "700 to 1350 nm": 2.1}, "mean_interband_ε2_from_800_to_2500_nm": 35}, "structure": {"cell": {"a": 6.12, "c": 27.436}, "sites": [["Ca", "3a", 0, 0, 0], ["Ca", "6c", 0, 0, 0.1444], ["Mg", "3b", 0, 0, 0.5], ["Mg", "18h", 0.1662, 0.8338, 0.2607], ["Cu", "6c", 0, 0, 0.3333]], "relaxed_in": "r²SCAN", "starting_structure": "a calculated one from the Alexandria database"}, "ground_state": {"method": "r²SCAN", "program": "dft", "energy_above_hull_meV_per_atom": 58, "magnetic_order": "none"}, "notes_on_the_results": {"notes": ["The free electrons' plasma energy is 4.86 eV (4.4 across c and 5.7 along c). The plasmon is given for light polarised along c, where the crystal conducts best. With the transitions between bands, the lowest plasmon lies at 10.14 eV, where that polarisation's ε₁ rises through zero and ε₂, with the free electrons' part, is 0.27.", "For light polarised along c, the ε₂ of the transitions between bands is already over 1 at 0.3 eV, the lowest energy that is looked at, so no onset is given. A clear window, in which it stays under 1 just above the plasmon, is looked for only where the plasmon lies under 5 eV.", "At 633 nm, depending on the polarisation, it reflects 80% across c and 86% along c, a contrast of 6 points.", "The absorption of a small sphere of it in water has no strong, clear peak between 0.5 and 5 eV, but rises to 177 μm² per μm³ by 5 eV. The sphere's plasmon needs ε₁ near −3.5 and a small ε₂."]}, "run_times": {"this_property": ["r²SCAN single point with independent-particle optics (12 atoms, 196 k-points, 168 bands, k·p interpolation between the k-points): 1.7 min on 4 vCPUs (AMD EPYC)."]}}